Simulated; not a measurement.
{"material": "amorphous Hf₅₃Ti₁₉Ta₁₈Zr₁₀ oxide", "nominal_atomic_percent": {"Hf": 17.15, "O": 67.64, "Ta": 5.83, "Ti": 6.15, "Zr": 3.24}, "how_its_cells_were_made": "The learned potential PET-MAD-S 1.6 cooled 6 melts of about 100 atoms (starting temperature 3800 to 4400 K) at 85 to 96 K/ps, with its pressure corrected to DFT's, to 45% of their starting temperature, and then to 300 K in a few ps. VASP, in r²SCAN+rVV10 without spin, then relaxed each glass's atoms and volume at 0 K. Springs kept the hot anions from pairing. So fast a quench leaves more disorder than a real glass has, and the composition may really crystallise or unmix.", "cell": "Number 2 of 6. One cell's values scatter about the glass's.", "atoms_in_the_cell": {"Hf": 17, "O": 67, "Ta": 6, "Ti": 6, "Zr": 3}, "structure": {"method": "A learned potential's quench, last relaxed in r²SCAN+rVV10 by our DFT code.", "cubic_cell_side_angstrom": 10.862, "positions_angstrom": {"Hf": [[9.29, 0.42, 9.14], [7.98, 8.13, 0.47], [4.54, 6.63, 9.37], [2.54, 2.49, 2.01], [4.3, 3.58, 6.93], [9.94, 8.64, 6.79], [1.77, 5.98, 3.92], [9.99, 5.47, 1.1], [4.31, 10.71, 6.6], [10.14, 2.31, 0.93], [8.3, 3.39, 3.89], [0.89, 8.44, 9.88], [6.97, 8.71, 8.32], [4.56, 6.74, 5.95], [9.61, 5.87, 8.89], [0.06, 8.33, 2.14], [3.38, 9.88, 0.54]], "O": [[10.73, 1.48, 7.79], [5.63, 5.14, 10.1], [9.04, 1.54, 2.96], [0.6, 6.23, 2.26], [3.97, 3.38, 0.96], [7.97, 1.47, 7.89], [1.93, 2.55, 9.29], [10.79, 9.86, 8.71], [2.97, 0.76, 1.22], [6.31, 3.95, 6.67], [4.51, 2.83, 8.72], [9.17, 7.99, 5.11], [0.49, 4.86, 5.01], [8.65, 6.27, 10.64], [9.26, 3.54, 5.86], [8.53, 7.44, 7.99], [6.15, 10.28, 7.17], [0.17, 7.27, 7.92], [2.66, 0.42, 7.49], [4.05, 7.66, 0.29], [8.38, 4.44, 8.37], [0.43, 2.03, 5.09], [4.32, 10.56, 4.6], [2.34, 6.41, 5.94], [1.61, 8.68, 0.93], [8.58, 9.96, 7.45], [7.04, 10.39, 4.5], [9.34, 3.89, 2.15], [6.35, 3.23, 3.48], [1.33, 8.1, 3.74], [0.07, 1.01, 10.38], [2.62, 7.76, 8.75], [10.05, 3.97, 10.46], [8.57, 1.34, 0.02], [1.73, 10.64, 4.03], [3.52, 8.71, 6.04], [4.51, 4.82, 5.06], [9.44, 0.06, 5.17], [3.96, 2.29, 3.47], [6.51, 0.79, 2.32], [5.34, 7.69, 7.71], [0.29, 4.48, 8.08], [10.12, 9.99, 2.95], [5.28, 5.45, 2.3], [2.7, 4.46, 3.08], [2.92, 5.16, 9.84], [8.01, 9.94, 1.52], [2.17, 10.15, 9.81], [6.71, 7.81, 2.12], [5.27, 10.33, 10.83], [2.32, 3.35, 6.54], [4.84, 1.7, 6.06], [3.63, 7.15, 3.89], [6.46, 7.77, 10.02], [6.19, 2.14, 10.74], [10.05, 8.53, 0.17], [1.17, 3.59, 0.83], [6.16, 7.34, 4.96], [0.95, 9.03, 6.24], [7.43, 1.91, 5.32], [4.25, 5.51, 7.57], [7.77, 9.98, 9.88], [0.41, 6.16, 10.27], [9.14, 7.21, 2.15], [8.11, 5.3, 4.13], [3.84, 9.23, 2.48], [0.62, 1.66, 2.39]], "Ta": [[1.36, 0.84, 8.79], [1.32, 4.29, 9.87], [0.52, 3.51, 6.28], [2.93, 9.17, 4.15], [7.88, 3.2, 7.12], [6.78, 0.48, 0.45]], "Ti": [[4.98, 3.49, 10.34], [0.15, 0.68, 3.92], [1.89, 7.73, 7.06], [8.33, 10.73, 3.14], [7.87, 0.21, 6.06], [4.63, 4.18, 3.36]], "Zr": [[4.8, 7.33, 2.09], [7.81, 7.16, 3.93], [5.6, 1.33, 4.11]]}}, "density": {"method": "The volume that VASP's r²SCAN+rVV10 gave after the learned potential's quench.", "known_error": "It was 4% from the measured density (root mean square) in 45 oxide glasses and dense films.", "g_per_cm3": 7.46}, "thermal_conductivity": {"method": "Calculated by the harmonic theory of Allen and Feldman, in r²SCAN+rVV10 without spin, by our plane-wave PAW DFT code. That relaxed the cell's atoms again at its volume, to 0.003 eV/Å, and found its force constants by perturbation theory, at 500 eV and Γ. They were interpolated to 4×4×4 wavevectors, with the long-ranged forces of the Born charges. A mode's diffusivity sums its couplings to the others by the heat flux, and we gave that sum's delta function a Gaussian's standard deviation of 1.1 meV, which is four spacings of the lower half of the modes. The modes have Bose–Einstein statistics, and the structure is frozen at every temperature. Anharmonicity, the long free paths of sound waves, any electrons' heat and a film's interfaces are left out.", "known_error": "It usually reads low, and it failed its check on films. For about 55 bulk oxide glasses at room temperature, it gave a median 0.8 of the measured value, and 0.65 to 1.1 for eight in ten. About a quarter of those were measured as diffusivities, which we multiplied by our own heat capacities. For 19 oxide and nitride films the median was 0.8 too, but that range was 0.5 to 1.6, and it predicted the changes between one laboratory's films no better than assuming none. In–Zn and In–Ga–Zn oxides read 0.45 to 0.75, and no oxide of Hf or Zr could be checked. Other temperatures are nearly unchecked, and the cold values can be much lower still, as Si₃N₄'s was at 100 K.", "at_300_k_w_per_m_k": 0.838, "along_x_y_and_z_at_300_k_w_per_m_k": [0.843, 0.874, 0.798], "by_temperature_w_per_m_k": {"100 K": 0.421, "150 K": 0.576, "200 K": 0.691, "250 K": 0.776, "300 K": 0.838, "400 K": 0.92, "500 K": 0.967, "600 K": 0.996}}, "dielectric_response": {"method": "Perturbation theory in r²SCAN+rVV10 by our DFT code, on a shifted 2×2×2 mesh, with the ions' part from the harmonic modes at Γ. One soft mode can dominate that part in a cell.", "known_error": "These weren't themselves checked against measurements. In 356 oxide cells both constants were a median 2% above those of a method in VASP, whose static constant erred by about 25% against measured oxides. That one was 1.6 to 1.8 times too high for five of nine films with much La or Zr, and only 0.4 to 0.6 of the four highest measured constants, those of Nb₂O₅, SrTa₂O₆, LaLuO₃ and a bismuth borate.", "electronic_dielectric_constant": 4.4, "static_dielectric_constant": 18.1, "mean_born_charges_e": {"Hf": 5.18, "O": -2.5, "Ta": 5.91, "Ti": 4.73, "Zr": 5.19}}, "run_times": ["r²SCAN+rVV10 relaxation, perturbation theory with a field and Allen–Feldman sums in our DFT code (99 atoms): 732 s on 16 vCPUs (AMD EPYC)."]}